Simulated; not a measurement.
{"series": "Exchange of Et in MoCpEt(CO)3 with a co-reactant, in the gas", "what_changes": "the co-reactant", "about": "These values are gathered from the members' own records, and the series may have further members that aren't given here. A pair of members is compared in the methods that have both. The methods disagree on it if two put it in opposite orders, each by more than any stated margin, and it's otherwise too close to tell if one is within that margin. Signs are counted likewise. A percentage is null where the mean size is within the margin. Agreement between methods doesn't show that they're right.", "quantities": [{"quantity": "the reaction's enthalpy at 298 K, in kJ/mol", "methods_and_checks": ["Single points, in Gaussian bases, on PBE0-D3(BJ) structures, with shared vibrational and spin–orbit terms. CCSD(T) is in a triple-zeta basis, with MP2's correction to quadruple zeta. A member may never have been made. The check that follows covers only the members that are marked as within it. On 30 measured exchange enthalpies (nearly all the mean, per ligand, of replacing all of a centre's halides, methyls or hydrides with HF or water), ωB97M-V is off by a mean of 5 kJ/mol (11%), and passes the marks that were set beforehand."], "members": [{"member": "H2, which leaves H on the centre and gives H–Et", "ωB97M-V": -95.6, "PBE0-D3(BJ)": -98.5, "r²SCAN-D4": -89.3, "ωB97M(2)": -89.1, "CCSD(T)": -86.2}, {"member": "SiH4, which leaves H on the centre and gives SiH3–Et", "ωB97M-V": -77.1, "PBE0-D3(BJ)": -79.4, "r²SCAN-D4": -72.0, "ωB97M(2)": -69.1, "CCSD(T)": -66.9}, {"member": "NH3, which leaves NH2 on the centre and gives H–Et", "ωB97M-V": -3.6, "PBE0-D3(BJ)": -2.7, "r²SCAN-D4": -9.9, "ωB97M(2)": -1.7, "CCSD(T)": 0.2}], "agreement": {"margin": 4.0, "all methods": {"on_each_member's_sign": {"agree": 2, "disagree": 0, "too_close_to_tell": 1}, "on_each_pair's_order": {"agree": 3, "disagree": 0}}, "PBE0-D3(BJ) against ωB97M-V": {"on_each_member's_sign": {"agree": 2, "disagree": 0, "too_close_to_tell": 1}, "on_each_pair's_order": {"agree": 3, "disagree": 0}, "mean_difference": -1.43, "mean_absolute_difference_as_percent_of_the_mean_size": 3.5, "mean_absolute_difference_in_changes_between_members_as_percent_of_their_mean_size": 4.1}, "r²SCAN-D4 against ωB97M-V": {"on_each_member's_sign": {"agree": 2, "disagree": 0, "too_close_to_tell": 1}, "on_each_pair's_order": {"agree": 3, "disagree": 0}, "mean_difference": 1.7, "mean_absolute_difference_as_percent_of_the_mean_size": 10.0, "mean_absolute_difference_in_changes_between_members_as_percent_of_their_mean_size": 13.7}, "ωB97M(2) against ωB97M-V": {"on_each_member's_sign": {"agree": 2, "disagree": 0, "too_close_to_tell": 1}, "on_each_pair's_order": {"agree": 3, "disagree": 0}, "mean_difference": 5.47, "mean_absolute_difference_as_percent_of_the_mean_size": 9.3, "mean_absolute_difference_in_changes_between_members_as_percent_of_their_mean_size": 6.6}, "CCSD(T) against ωB97M-V": {"on_each_member's_sign": {"agree": 2, "disagree": 0, "too_close_to_tell": 1}, "on_each_pair's_order": {"agree": 3, "disagree": 0}, "mean_difference": 7.8, "mean_absolute_difference_as_percent_of_the_mean_size": 13.3, "mean_absolute_difference_in_changes_between_members_as_percent_of_their_mean_size": 7.0}}}, {"quantity": "the saddle point's enthalpy over the separate reactants at 298 K, in kJ/mol", "methods_and_checks": ["Single points, in Gaussian bases, on PBE0-D3(BJ) structures, with shared vibrational and spin–orbit terms. CCSD(T) is in a triple-zeta basis, with MP2's correction to quadruple zeta. A member may never have been made. The check that follows covers only the members that are marked as within it. A check on 9 measured activation energies (of β-hydride elimination from alkyls of B, Al and Ga, and of the decay of SiH4, Si2H6 and GeH4) missed its marks, as only 5 gave a saddle in PBE0. With ωB97M-V added for such saddles, 9 of the same cases give one, and ωB97M-V is off by a mean of 10 kJ/mol (6.3%), and most on Si2H6, whose saddle lies under its products. Its changes between like molecules are 83% off, and too few are clear for a verdict. Any complex of the two reactants isn't calculated here. Where a Lewis acid meets a base such as NH3 or H2O, the barrier from their complex can be higher by 100 kJ/mol or more."], "members": [{"member": "H2, which leaves H on the centre and gives H–Et", "note": "Oxidative addition followed by reductive elimination, a common path on a centre with d electrons to spare, wasn't searched.", "ωB97M-V": 197.7, "PBE0-D3(BJ)": 181.6, "r²SCAN-D4": 178.0, "ωB97M(2)": 201.2, "CCSD(T)": 198.2}, {"member": "SiH4, which leaves H on the centre and gives SiH3–Et", "note": "Oxidative addition followed by reductive elimination, a common path on a centre with d electrons to spare, wasn't searched.", "ωB97M-V": 279.1, "PBE0-D3(BJ)": 257.7, "r²SCAN-D4": 258.5, "ωB97M(2)": 279.3, "CCSD(T)": 275.9}, {"member": "NH3, which leaves NH2 on the centre and gives H–Et", "ωB97M-V": 230.8, "PBE0-D3(BJ)": 218.0, "r²SCAN-D4": 206.7, "ωB97M(2)": 235.9, "CCSD(T)": 233.6}], "agreement": {"margin": 4.0, "all methods": {"on_each_member's_sign": {"agree": 3, "disagree": 0}, "on_each_pair's_order": {"agree": 3, "disagree": 0}}, "PBE0-D3(BJ) against ωB97M-V": {"on_each_member's_sign": {"agree": 3, "disagree": 0}, "on_each_pair's_order": {"agree": 3, "disagree": 0}, "mean_difference": -16.8, "mean_absolute_difference_as_percent_of_the_mean_size": 7.1, "mean_absolute_difference_in_changes_between_members_as_percent_of_their_mean_size": 10.6}, "r²SCAN-D4 against ωB97M-V": {"on_each_member's_sign": {"agree": 3, "disagree": 0}, "on_each_pair's_order": {"agree": 3, "disagree": 0}, "mean_difference": -21.5, "mean_absolute_difference_as_percent_of_the_mean_size": 9.1, "mean_absolute_difference_in_changes_between_members_as_percent_of_their_mean_size": 5.4}, "ωB97M(2) against ωB97M-V": {"on_each_member's_sign": {"agree": 3, "disagree": 0}, "on_each_pair's_order": {"agree": 3, "disagree": 0}, "mean_difference": 2.93, "mean_absolute_difference_as_percent_of_the_mean_size": 1.2, "mean_absolute_difference_in_changes_between_members_as_percent_of_their_mean_size": 6.0}, "CCSD(T) against ωB97M-V": {"on_each_member's_sign": {"agree": 3, "disagree": 0}, "on_each_pair's_order": {"agree": 3, "disagree": 0}, "mean_difference": 0.0333, "mean_absolute_difference_as_percent_of_the_mean_size": 0.9, "mean_absolute_difference_in_changes_between_members_as_percent_of_their_mean_size": 7.4}}}]}